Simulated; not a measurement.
{"formula": "Tl4Dy3TmS8", "space_group": "R-3m", "property": "band gap", "method": {"name": "HSE06, without phonons or spin–orbit coupling, but for the values that name the coupling", "program": "our DFT code", "known_error": "In our tests on six semiconductors with 4f electrons in the core, HSE06's gap was narrower than the measured one, mostly an edge of absorption, by 0.35 eV on average and by up to 0.6."}, "notes": ["Whether the gap is direct is left open, since the calculated cell is nearly 4 copies of a smaller one, whose bands it folds together.", "Real 4f levels can lie within the gap, and absorb light below it.", "The remaining notes are on the crystal's structure and ground state.", "Dy and Tm are calculated as trivalent, with their 4f electrons held in the core, so those moments and levels are left out. Their PAW files are pslibrary's, regenerated with an added f projector that was set by agreement with VASP.", "Tm's empty 4f level may really lie below the conduction band, and narrow the gap.", "The ground state's values with spin–orbit coupling are our DFT code's without it, plus the changes that VASP finds in r²SCAN, since our DFT code can't add it with our PAW files that hold 4f electrons in the core."], "caution": "The crystal's structure or ground state is in some doubt; see the notes after the results.", "structure": {"cell": {"a": 7.938, "c": 22.381}, "sites": [["Tl", "3a", 0, 0, 0], ["Tl", "9e", 0.5, 0, 0], ["Dy", "9d", 0.5, 0, 0.5], ["Tm", "3b", 0, 0, 0.5], ["S", "6c", 0, 0, 0.2334], ["S", "18h", 0.1651, 0.8349, 0.5663]], "relaxed_in": "r²SCAN+rVV10", "starting_structure": "a calculated one from the Alexandria database"}, "values": {"band_gap_eV": 1.97, "gap_type": null, "least_direct_gap_eV": null, "band_gap_with_spin_orbit_eV": 1.84}, "ground_state": {"method": "r²SCAN+rVV10", "program": "our DFT code", "energy_above_hull_meV_per_atom": 1, "band_gap_eV": 1.64, "band_gap_with_spin_orbit_eV": 1.51, "magnetic_order_without_4f_moments": "none"}, "notes_on_the_results": {"notes": ["The gap with spin–orbit coupling is HSE06's, less the 0.13 eV that the coupling takes from the gap in VASP's r²SCAN on this structure. That is only an estimate, and may be too wide, since VASP's band edges weren't searched for. The coupling can't be added in our DFT code, since our PAW files with 4f electrons in the core are only scalar-relativistic.", "The remaining notes are on the crystal's structure and ground state.", "The ground state's band edges weren't searched for again with spin–orbit coupling, so its gap with that may be too wide."]}, "run_times": {"this_property": ["Our DFT code, HSE06 single point with band energies (16 atoms, 25 k-points, bands at 1 k-point): 1.9 min on 16 vCPUs (Intel Xeon)."]}}